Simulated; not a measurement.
{"formula": "Y2C", "space_group": "P-3m1", "property": "plasma frequency and Fermi velocity", "method": {"name": "r²SCAN+rVV10", "program": "The DFT code and BoltzTraP2 26.3.1", "known_error": "In our tests on 28 metals, its plasma frequencies missed the measured ones by 13% in the median and were mostly too high, most of all in the magnets Fe and FeSn, at 1.7 and 2.6 times the measured."}, "notes": ["BoltzTraP2 interpolated the bands from 3463 irreducible k-points. The sums over the Fermi surface are at 300 K, without spin–orbit coupling. The plasma frequency is Drude's, unscreened. All electrons are taken to have one mean free path λ, which isn't calculated. Correlations that make electrons heavier are left out.", "These are the figures of the magnetic order that is given, and can change much with that order."], "caution": "The crystal's structure or ground state is in some doubt; see the notes after the results.", "structure": {"cell": {"a": 3.615, "c": 6.159}, "sites": [["Y", "2d", "1/3", "2/3", 0.2186], ["C", "1a", 0, 0, 0]], "relaxed_in": "r²SCAN+rVV10", "starting_structure": "a calculated one from the Alexandria database"}, "values": {"plasma_frequency_eV": 1.47, "rms_fermi_velocity_1e5_m_per_s": 1.78, "resistivity_times_mean_free_path_1e-16_ohm_m2": 44.1, "lowest_plasma_frequency_eV": 1.22, "highest_plasma_frequency_eV": 1.58, "resistivity_times_mean_free_path_along_best_axis_1e-16_ohm_m2": 38.2, "resistivity_times_mean_free_path_along_worst_axis_1e-16_ohm_m2": 64.1}, "ground_state": {"method": "r²SCAN+rVV10", "program": "dft", "energy_above_hull_meV_per_atom": 22, "magnetic_order": "antiferromagnetic"}, "notes_on_the_results": {"notes": ["The plasma frequency is 1.58 eV in the ab plane and 1.22 along c, with a root mean square of 1.47. On their own k-mesh, these sums have 0.61 states per eV and atom at the Fermi level.", "The resistivity times λ is 38.2 × 10⁻¹⁶ Ω m² in the ab plane and 64.1 along c, with a harmonic mean of 44.1.", "The remaining notes are on the crystal's structure and ground state.", "The crystal lies 22 meV per atom above another structure of this formula, a measured one (COD 1531888) in space group R-3m.", "Only some starts reach its moments, and DFT often gives such a metal moments that the real one lacks, so this one's may not be real."]}, "run_times": {"this_property": ["r²SCAN+rVV10 single point with band energies, 11 runs (6 atoms, 1,800 k-points, spin-polarised): from 11 s (bands at 77 k-points) to 55 s (bands at 1,171 k-points) on 16 vCPUs (AMD EPYC), summing to 4.6 min.", "BoltzTraP2, band interpolation and Boltzmann transport, 4 runs (6 atoms, 8 bands): from 4 s (77 irreducible k-points) to 10 s (1,171 irreducible k-points) on 4 vCPUs (AMD EPYC), summing to 23 s.", "BoltzTraP2, band interpolation and Boltzmann transport (6 atoms, 8 bands, 3,463 irreducible k-points): 95 s on 32 vCPUs (AMD EPYC).", "Together these used 2.1 vCPU-hours."]}}